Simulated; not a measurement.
{"formula": "Lu3Al5O12", "space_group": "Ia-3d", "property": "refractive index and optical absorption", "method": {"name": "r²SCAN by independent particles, moved to HSE06's gap, without excitons, local fields, phonons or spin–orbit coupling", "program": "dft", "known_error": "In our tests on 54 crystals with direct gaps over 1.2 eV, it missed the refractive index measured below the gap by 3% on average, while Abbe numbers were about a quarter too high, and absorption near the edge was often only half the measured."}, "notes": ["r²SCAN puts lutetium's filled 4f level too high, so it may form the valence top here or mix into it, where a real crystal's doesn't.", "The onsets share the error of HSE06's gap. In our tests on 19 crystals other than halides to which it gave over 6 eV, HSE06 missed the measured gap, mostly an edge of absorption, by 0.65 eV on average, and was usually too narrow.", "The remaining notes are on the crystal's structure and ground state.", "The gap in r²SCAN is typically 20 to 30% too narrow, by our tests."], "caution": "Some of these results are doubtful; see the notes after them.", "values": {"refractive_index_at_long_wavelengths": 1.81, "electronic_permittivity": 3.26, "refractive_index_at_589_nm": 1.82, "abbe_number": 69, "onset_of_direct_absorption_at_1_per_μm_eV": 7.18, "onset_above_band_gap_eV": 0.54, "onset_of_direct_absorption_at_10_per_μm_eV": 7.56, "direct_absorption_at_589_nm_per_μm": 0, "efficiency_of_an_ideal_solar_cell_0.5_μm_thick_by_direct_absorption_percent": 0.0}, "measured": ["The measured refractive index is 1.811, for light of 1,970 nm, on a single crystal (quoted by Swanson, thesis, 2021).", "An index that is measured with visible or near-infrared light lies above its long-wavelength limit, and the more so the nearer the light is to the gap.", "Measured: refractive index 1.84 (garnet, single crystal, at 633 nm)."], "structure": {"cell": {"a": 11.898}, "sites": [["Lu", "24c", 0.125, 0, 0.25], ["Al", "16a", 0, 0, 0], ["Al", "24d", 0.375, 0, 0.25], ["O", "96h", 0.0298, 0.0522, 0.6495]], "relaxed_in": "r²SCAN", "starting_structure": "a calculated one from the Materials Project"}, "ground_state": {"method": "r²SCAN", "program": "dft", "energy_above_hull_meV_per_atom": 0, "magnetic_order": "none"}, "notes_on_the_results": {"notes": ["Every transition is moved up by 1.33 eV, which makes the least direct gap 6.65 eV, as in HSE06. That is also its band gap, to within 0.02 eV.", "The transition across r²SCAN's least direct gap, at Γ, is forbidden or nearly so: its Kane energy 2|p|²/m is under 0.01 eV. The first transition at that point whose mean Kane energy is 1 eV or more lies 0.36 eV higher.", "Direct absorption that is under 1 per μm, but can still matter in a thick piece, begins at the least direct gap of 6.65 eV.", "Up to 14 eV, the mean ε₂, smoothed, has peaks of 5.5 at 10.8 eV and 5.0 at 11.9 eV.", "Spin–orbit coupling, which is left out, narrows the band gap by 0.11 eV, and may move the onsets by as much."]}, "run_times": {"this_property": ["HSE06 single point (80 atoms, 2×2×2 k-mesh): 35 s on 16 vCPUs (AMD EPYC).", "r²SCAN single point with independent-particle optics, 2 runs (80 atoms, 3×3×3 k-mesh): 33 s (1 k-point for the optics, 193 empty bands) and 18 min (259 empty bands) on 16 vCPUs.", "Together these used 5.2 vCPU-hours."]}}